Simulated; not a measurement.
{"formula": "Ti5NbIn4", "space_group": "P4/mmm", "property": "magnetic ground state among collinear orders", "method": {"name": "r²SCAN", "program": "dft", "known_error": "On metals with no moment on V to Ni or in an f shell in our tests, it told rightly whether a magnet has a net moment or is an antiferromagnet in 4 of 7, gave moments to 7 of 18 that have no magnetic order, and made weak magnets' moments several times too large. Its competing phases and elements may have used any of our builds. Put on one zero, their energies agreed within 0.13 meV per atom in nine of ten, but about one magnetic run in fifty ended in another state."}, "notes": ["The moments are spins alone, and a site's is that within a sphere whose radius is about 0.4 of its atom's shortest bond.", "A label such as Ti1 counts that element's sites, in the structure's order.", "The polarisation is averaged over about 0.1 eV.", "r²SCAN can give a metal moments that are too large, or that the real one lacks, and can choose the wrong order."], "caution": "Some of these results are doubtful; see the notes after them.", "structure": {"cell": {"a": 3.473, "c": 15.735}, "sites": [["Ti", "1a", 0, 0, 0], ["Ti", "2g", 0, 0, 0.1978], ["Ti", "2g", 0, 0, 0.408], ["Nb", "1d", 0.5, 0.5, 0.5], ["In", "2h", 0.5, 0.5, 0.0995], ["In", "2h", 0.5, 0.5, 0.3044]], "relaxed_in": "r²SCAN", "starting_structure": "a calculated one from the Alexandria database"}, "values": {"magnetic_order": "ferrimagnetic", "kind_of_order_is_decided_in_this_method": true, "net_moment_μB_per_formula_unit": 1.32, "magnetisation_T": 0.081, "site_moments_μB": {"Ti1": -1.05, "Ti2": 1.11, "Ti3": -0.13, "Nb": 0.11}, "spin_polarisation_at_fermi_level_percent": 22, "list_of_orders": [{"order": "the ground state's order (spins opposed in all of the Ti1–Ti2 pairs at 3.22 Å, none of the Ti1–Ti1 pairs at 3.42 Å and none of the Ti2–Ti2 pairs at 9.73 Å)", "energy_meV_per_magnetic_atom": -14.8}, {"order": "spins opposed in all of the Ti1–Ti2 pairs at 3.22 Å, none of the Ti1–Ti1 pairs at 3.42 Å and all of the Ti2–Ti2 pairs at 9.73 Å (0.8 μB on Ti)", "energy_meV_per_magnetic_atom": -7.4}, {"order": "spins opposed in half of the Ti1–Ti2 pairs at 3.22 Å, none of the Ti1–Ti1 pairs at 3.42 Å and all of the Ti2–Ti2 pairs at 9.73 Å (0.3 to 0.9 μB on Ti)", "energy_meV_per_magnetic_atom": -0.1}, {"order": "parallel spins (0.8 μB on Ti)", "energy_meV_per_magnetic_atom": 0}]}, "ground_state": {"method": "r²SCAN", "program": "dft", "energy_above_hull_meV_per_atom": 72}, "notes_on_the_results": {"notes": ["By their coarse meshes of k-points, the list's energies can be several meV off.", "Started from a learned potential's guess instead, DFT relaxes the crystal into another form, with space group P4/mmm and 19.02 Å³ per atom, which is 10 meV per atom lower, and which the energy above the hull doesn't count. That form is ferrimagnetic, with moments of up to 1.06 μB within atomic spheres.", "Spins are opposed in all of the Ti1–Ti2 pairs at 3.11 Å and in none of the Ti1–Ti1 pairs at 3.47 Å.", "This is the lowest state found from 14 collinear starts. The list's distances and energies, per magnetic atom, are from rougher runs with fewer k-points, on the structure relaxed from parallel spins. With the two compared states relaxed and with the full k-points, this state lies 33 meV per magnetic atom below parallel spins. The list leaves out further states, from +4.7 up. The atoms that count as magnetic here are 3/5 of the Ti.", "This order ends lower than in the list, after a relaxation that strains the crystal by up to 2.8%."]}}